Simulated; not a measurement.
{"formula": "Tm3InS6", "space_group": "Pnnm", "property": "effective masses", "method": {"name": "r²SCAN without spin–orbit coupling or phonons, as the bare bands' conductivity masses, averaged over each edge's carriers at 300 K", "program": "Our DFT code and BoltzTraP2 26.3.1", "known_error": "We have no test with 4f electrons in the core, and in our tests against HSE06 with spin–orbit coupling, r²SCAN's mean masses were 8% off for the electrons of 12 semiconductors and 13% off for the holes of nine, which were mostly too light."}, "notes": ["A carrier's mass is the harmonic mean over directions.", "The distance to the next band is the least at one k-point, among the states within 0.1 eV of the edge.", "Spin–orbit coupling on its heavy atoms can change the masses markedly.", "Real 4f levels, which are left out, can lie within the gap, and then take the place of a band edge.", "The remaining notes are on the crystal's structure and ground state.", "Tm is calculated as trivalent, with its 4f electrons held in the core, so their moment and levels are left out. Its PAW file is pslibrary's, regenerated with an added f projector that was set by agreement with VASP.", "Tm's empty 4f level may really lie below the conduction band, and narrow the gap.", "The gap in r²SCAN is typically 20 to 30% too narrow, by our tests."], "values": {"electron_mass_mₑ": 0.54, "electron_masses_by_direction_mₑ": {"along c": 0.31, "along a": 0.6, "along b": 1.6}, "electron_density_of_states_mass_mₑ": 0.67, "effective_density_of_conduction_states_at_300_K_per_cm3": 1.4e+19, "conduction_bottom_at": "Γ", "distance_to_the_next_conduction_band_eV": 0.0, "hole_mass_mₑ": 1.1, "hole_masses_by_direction_mₑ": {"along b": 1.1, "along c": 1.1, "along a": 1.2}, "hole_density_of_states_mass_mₑ": 1.1, "effective_density_of_valence_states_at_300_K_per_cm3": 2.7e+19, "valence_top_at": "Γ", "distance_to_the_next_valence_band_eV": 0.0}, "structure": {"cell": {"a": 13.333, "b": 16.329, "c": 3.788}, "sites": [["Tm", "4g", 0.2492, 0.1079, 0], ["Tm", "4g", 0.3101, 0.8541, 0], ["Tm", "4g", 0.4618, 0.2749, 0], ["In", "2a", 0, 0, 0], ["In", "2c", 0, 0.5, 0], ["S", "4g", 0.1115, 0.8806, 0], ["S", "4g", 0.1132, 0.2544, 0], ["S", "4g", 0.1821, 0.7126, 0], ["S", "4g", 0.1938, 0.479, 0], ["S", "4g", 0.4028, 0.5881, 0], ["S", "4g", 0.4806, 0.1058, 0]], "relaxed_in": "r²SCAN", "starting_structure": "a calculated one from the Materials Project"}, "ground_state": {"method": "r²SCAN", "program": "our DFT code", "energy_above_hull_meV_per_atom": 33, "magnetic_order_without_4f_moments": "none"}, "notes_on_the_results": {"notes": ["The remaining notes are on the crystal's structure and ground state.", "The crystal's relaxation began in space group P2_12_12 with 40 atoms in the primitive cell, and ended within 0.03 Å of the higher symmetry of space group Pnnm."]}, "run_times": {"this_property": ["Our DFT code, r²SCAN single point with band energies, 6 runs (40 atoms, 12 k-points): from 29 s (bands at 24 k-points) to 5.2 min (bands at 320 k-points) on 16 vCPUs (AMD EPYC), summing to 19 min.", "BoltzTraP2, band interpolation and Boltzmann transport (40 atoms, 11 bands, 563 irreducible k-points): 7 s on 4 vCPUs (AMD EPYC).", "Together these used 5.1 vCPU-hours."]}}